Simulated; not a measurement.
{"formula": "Sm3Si6N11", "space_group": "P4bm", "property": "electronic permittivity and Born charges", "method": {"name": "HSE06 perturbation theory, with the ions held, on the structure from r²SCAN", "program": "our DFT code", "known_error": "In our tests of HSE06 on 19 crystals without moments, the electronic permittivity was typically 2% from the measured one, and at worst 35% too low, but no tested crystal had 4f in the core."}, "notes": ["The indices and the reflectance, at normal incidence, hold well below the gap and above the vibrations, and the polarisability is by Clausius and Mossotti's relation. A single permittivity is a mean over directions, and the single index and the reflectance follow from the mean electronic permittivity. The principal indices are listed lowest first, and the birefringence is their spread.", "Tensors have x along a and y in the plane of a and b, and a Born tensor is that of the atom at its site's listed position, with a row for each direction of the field. An element's sites are numbered in the structure's order.", "The structure's stability wasn't tested in HSE06.", "The remaining notes are on the crystal's structure and ground state.", "Sm is calculated as trivalent, with its 4f electrons held in the core, so their moment and levels are left out. Its PAW file is pslibrary's, regenerated with an added f projector that was set by agreement with VASP.", "Sm's empty 4f level may really lie below the conduction band, and narrow the gap.", "The gap in r²SCAN is usually too narrow, unless a real 4f level lies inside it."], "caution": "Some of these results are doubtful; see the notes after them.", "values": {"electronic_permittivity": 4.77, "refractive_index": 2.18, "principal_refractive_indices": [2.146, 2.202, 2.202], "birefringence": 0.056, "reflectance_below_the_gap": 0.138, "electronic_polarisability_Å3_per_formula_unit": 32.3, "electronic_permittivity_tensor": [[4.85, 0, 0], [0, 4.85, 0], [0, 0, 4.6]], "born_charges_e": [{"site": "Sm1", "mean": 3.62, "tensor": [[3.78, -0.04, 0], [0.04, 3.78, 0], [0, 0, 3.31]]}, {"site": "Sm2", "mean": 3.77, "tensor": [[4.06, -0.25, -0.15], [-0.25, 4.06, -0.15], [-0.17, -0.17, 3.2]]}, {"site": "Si1", "mean": 3.25, "tensor": [[3.47, 0.44, 0.09], [0.44, 3.47, 0.09], [-0.01, -0.01, 2.82]]}, {"site": "Si2", "mean": 3.2, "tensor": [[3.21, 0.41, 0.03], [0.23, 2.74, -0.36], [0.04, -0.24, 3.64]]}, {"site": "N1", "mean": -2.95, "tensor": [[-3.76, -0.76, 0], [-0.76, -3.76, 0], [0, 0, -1.33]]}, {"site": "N2", "mean": -2.63, "tensor": [[-2.41, 0.49, -0.26], [0.49, -2.41, -0.26], [-0.16, -0.16, -3.07]]}, {"site": "N3", "mean": -2.76, "tensor": [[-2.48, -0.27, 0.12], [-0.22, -2.75, 0.32], [0.05, 0.28, -3.05]]}, {"site": "N4", "mean": -2.8, "tensor": [[-3.36, -0.09, -0.19], [-0.03, -2.49, 0.17], [-0.19, 0.1, -2.56]]}]}, "structure": {"cell": {"a": 10.004, "c": 4.854}, "sites": [["Sm", "2a", 0, 0, 0], ["Sm", "4c", 0.1821, 0.6821, 0.0159], ["Si", "4c", 0.3819, 0.8819, 0.0605], ["Si", "8d", 0.0793, 0.2088, 0.5494], ["N", "2b", 0.5, 0, 0.0907], ["N", "4c", 0.3472, 0.8472, 0.7134], ["N", "8d", 0.0773, 0.2271, 0.1958], ["N", "8d", 0.0796, 0.8199, 0.6651]], "relaxed_in": "r²SCAN", "starting_structure": "a calculated one from the Materials Project"}, "ground_state": {"method": "r²SCAN", "program": "our DFT code", "energy_above_hull_meV_per_atom": 0, "magnetic_order_without_4f_moments": "none"}, "notes_on_the_results": {"notes": ["The field's k-mesh was a little too coarse. So HSE06's response is corrected by two thirds of the change that r²SCAN shows from that mesh to a converged one, since HSE06's electronic permittivity changed by about that share in our tests. Uncorrected, the mean electronic permittivity is 4.73."]}, "run_times": {"this_property": ["Our DFT code, HSE06 single point (40 atoms, 6 k-points): 49 s on 16 vCPUs (AMD EPYC).", "Our DFT code, HSE06 DFPT permittivity and Born charges with their ground state (40 atoms, 6 k-points): 8.8 min on 16 vCPUs (Intel Xeon).", "Our DFT code, r²SCAN DFPT permittivity and Born charges with their ground state (40 atoms, 6 k-points): 32 s on 16 vCPUs (AMD EPYC).", "Our DFT code, r²SCAN DFPT permittivity and Born charges with their ground state (40 atoms, 24 k-points, 96-point k-mesh for the field's response in a reduced basis): 63 s on one H100 GPU.", "Together these used 2.7 vCPU-hours and 63 s of an H100."]}}